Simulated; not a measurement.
{"formula": "MgAl2TiO6", "space_group": "R3", "property": "second-order optical susceptibility", "method": {"name": "r²SCAN perturbation theory to third order, for the electrons at low frequency with the ions held", "program": "The DFT code, with our own scripts for the figures over directions", "known_error": "In our tests on 17 crystals with gaps over 1.5 eV in r²SCAN, a main entry was typically 15% from the one measured with infrared light and at worst 3 times it, in NaNO₂, and small entries were far rougher."}, "notes": ["The response has local fields but no excitons, and keeps r²SCAN's own gap, which is about 3.9 eV on its k-mesh, though a mesh can miss the band edges.", "d is half of χ⁽²⁾, in Voigt's notation with x along a and z along c. Symmetry, and Kleinman's at low frequency, gives the entries that aren't listed, and all change sign in the inverted crystal.", "A powder's d is Kurtz and Perry's root mean square over orientations, which ignores phase matching. The largest d is a size, without its sign.", "Miller's ratio is the powder's d over the cube of the mean linear susceptibility.", "The remaining notes are on the crystal's structure and ground state.", "In a wide-gap oxide of Ti, V, Nb, Ta, Mo or W, the gap in r²SCAN is typically 0 to 15% below the measured edge of absorption, by our tests."], "values": {"powder_d_pm_per_V": 3.17, "largest_d_with_pump_and_harmonic_polarised_alike_pm_per_V": 4.16, "light_polarised_for_that_d": "at θ = 87° from z and φ = −55° from x", "d_pm_per_V": {"d11": 4.01, "d33": 3.35, "d22": -1.06, "d31": -0.23}, "refractive_indices_for_light_polarised": {"across c": 1.992, "along c": 1.921}, "miller_ratio_pm_per_V": 0.133}, "structure": {"cell": {"a": 4.918, "c": 13.263}, "sites": [["Mg", "3a", 0, 0, 0], ["Al", "3a", 0, 0, 0.2132], ["Al", "3a", 0, 0, 0.7088], ["Ti", "3a", 0, 0, 0.5036], ["O", "9b", 0.03, 0.3474, 0.7814], ["O", "9b", 0.0552, 0.7004, 0.2782]], "relaxed_in": "r²SCAN", "starting_structure": "a calculated one from the Alexandria database"}, "ground_state": {"method": "r²SCAN", "program": "dft", "energy_above_hull_meV_per_atom": 46, "magnetic_order": "none"}, "run_times": {"this_property": ["r²SCAN DFPT Raman tensors and χ⁽²⁾ with their ground state (10 atoms, 4×4×4 k-mesh, further k-points of its own for the field's response): 37 s on 16 vCPUs (Intel Xeon)."]}}